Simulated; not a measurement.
{"formula": "TaNb14Pt", "space_group": "Cmmm", "property": "Bader charges", "method": {"name": "r²SCAN, with Bader's analysis of the density", "program": "our DFT code", "known_error": "In our tests on over 100 crystals, our DFT code's and VASP's mean charges of an element differed by 0.01 e in the median, and by about 0.3 e at most, in perchlorates, where our DFT code's match a calculation with all the electrons."}, "notes": ["Sites are numbered by element in the order of the structure's list, and are given only where an element's atoms differ by 0.05 e or more.", "A Bader charge is not an oxidation state: in a salt it's usually smaller, and in an alloy it also counts how the atoms share the space.", "Our own script averages the atoms' charges, and gives any maximum of the density on a bond between two like atoms of a non-metal or metalloid to those atoms.", "Electrons between the atoms, as in an electride, count as an atom's unless the density has a maximum there.", "The values leave out spin–orbit coupling."], "structure": {"cell": {"a": 6.564, "b": 9.434, "c": 9.165}, "sites": [["Ta", "2a", 0, 0, 0], ["Nb", "2c", 0.5, 0, 0.5], ["Nb", "2d", 0, 0, 0.5], ["Nb", "4e", 0.25, 0.25, 0], ["Nb", "4f", 0.25, 0.25, 0.5], ["Nb", "8n", 0, 0.2499, 0.2467], ["Nb", "8o", 0.2476, 0, 0.2494], ["Pt", "2b", 0.5, 0, 0]], "relaxed_in": "r²SCAN", "starting_structure": "a calculated one from the Alexandria database"}, "values": {"mean_charges_e": {"Ta": -0.04, "Nb": 0.14, "Pt": -1.86}, "charges_of_unlike_sites_e": {"Nb1": 0.02, "Nb2": -0.04, "Nb3": 0.36, "Nb4": 0.05, "Nb5": 0.08, "Nb6": 0.2}, "mean_basin_volumes_Å3": {"Ta": 18.3, "Nb": 17.3, "Pt": 23.2}}, "ground_state": {"method": "r²SCAN", "program": "our DFT code", "energy_above_hull_meV_per_atom": 14, "magnetic_order": "none"}, "run_times": {"this_property": ["Our DFT code, r²SCAN single point with Bader charges (16 atoms, 800 k-points): 46 s on 16 vCPUs (AMD EPYC)."]}}